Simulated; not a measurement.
{"formula": "Hf3Zr3GeSb2", "space_group": "P-62m", "property": "optical response and colour of a metal", "method": {"name": "r²SCAN", "program": "dft", "known_error": "In our tests on 21 metals, its reflectance near 633 nm missed the measured one by 4 percentage points in the median, but by 19 to 28 in copper, TiN and AuAl₂, and in an earlier test by 38 in VN."}, "notes": ["The spectrum is that of independent particles, without local fields or spin–orbit coupling. The free electrons' damping isn't calculated, but taken as 0.1 eV. The transitions between bands are smeared by 0.1 eV, and their lifetimes, which would smooth peaks and dips, are left out.", "A reflectance is a flat surface's at normal incidence, and the colour is that of its mirror reflection in daylight. They and ε are means over polarisations. The film is free-standing and has that mean ε, and the sunlight is AM1.5G. The sphere is far smaller than the wavelength, and a value for a range is a mean over photon energy. The dip is the lowest clear local minimum from 390 to 750 nm, and its place is only rough.", "The lowest plasmon is taken as the first energy at which ε₁ rises through zero with an ε₂ under 2, or under 5 if that zero is sharp. The strongest peak of energy loss can lie far higher. Over 8 eV ε₁ often grazes zero, so the plasmon can be many eV wide, and another zero could have counted. Its energy hasn't been tested against measurement."], "structure": {"cell": {"a": 7.516, "c": 3.935}, "sites": [["Hf", "3f", 0.243, 0, 0], ["Zr", "3g", 0.6004, 0, 0.5], ["Ge", "1b", 0, 0, 0.5], ["Sb", "2c", "1/3", "2/3", 0]], "relaxed_in": "r²SCAN", "starting_structure": "a calculated one from the Open Quantum Materials Database"}, "values": {"unscreened_plasma_energy_of_free_electrons_eV": 1.8, "polarisation_of_plasmon_and_onset": "none, as they are those of the mean ε", "lowest_plasmon_eV": 17.65, "interband_onset_eV": null, "reflectance_percent": {"450 nm": 41, "550 nm": 64, "633 nm": 60, "650 nm": 61}, "permittivity_at_633_nm": {"ε1": -1.5, "ε2": 29}, "dip_in_reflectance": {"wavelength_nm": 410, "reflectance_percent": 33}, "interband_ε2": {"0.5 eV": 35, "0.75 eV": 40, "1 eV": 33, "1.25 eV": 31, "1.5 eV": 31, "2 eV": 28, "3 eV": 8.2, "5 eV": 7.2}, "plasmonic_quality_−ε1/ε2_at_633_nm": 0.05, "colour_CIELAB": {"L*": 82, "a*": -7, "b*": 19, "C*": 20}, "sunlight_absorbed_by_an_opaque_piece_percent": 45, "daylight_through_a_10_nm_film_percent": 22, "width_of_hyperbolic_range_eV": 0.0, "absorption_of_a_small_sphere_in_water_um2_per_um3": {"400 to 700 nm": 18, "700 to 1350 nm": 3.6}, "mean_interband_ε2_from_800_to_2500_nm": 34}, "ground_state": {"method": "r²SCAN", "program": "dft", "energy_above_hull_meV_per_atom": 0, "magnetic_order": "none"}, "notes_on_the_results": {"notes": ["The free electrons' plasma energy is 1.80 eV (1.8 across c and 1.9 along c). The mean ε₁ first rises through zero at 0.18 eV, but with an ε₂ of 82 that is too damped to count as a plasmon. The lowest zero that is sharp, or has little loss, is the plasmon at 17.65 eV.", "Up to 8 eV, the mean ε₂ of the transitions between bands has local peaks of 17 at 4.0 eV and 10 at 6.8 eV. It is already over 1 at 0.3 eV, the lowest energy that is looked at, so no onset is given. A clear window, in which it stays under 1 just above the plasmon, is looked for only where the plasmon lies under 5 eV.", "At 633 nm, by axis, ε is −4.0 + 30i across c and 3.4 + 27i along c. Depending on the polarisation, it reflects 62% across c and 56% along c, a contrast of 6 points.", "Between 0.5 and 5 eV, a small sphere of it in water absorbs with its most prominent peak at 2.72 eV, where its cross-section for each volume is 28 μm² per μm³ and ε is −1.2 + 9.1i for the polarisation that absorbs most. By 5 eV that cross-section has risen further, to 56. The sphere's plasmon needs ε₁ near −3.5 and a small ε₂.", "From 6.32 eV to 6.82 eV, ε₁ is negative for one polarisation and positive for another, and that is the widest of several such stretches. But to count as hyperbolic it has to be larger in size than ε₂ in both, and no such range is 0.05 eV wide. Within that stretch it comes nearest at 6.52 eV, where ε is 1.4 + 8.6i across c and −1.7 + 9.5i along c."]}, "run_times": {"this_property": ["r²SCAN single point with independent-particle optics (9 atoms, 396 k-points, 165 bands, k·p interpolation between the k-points): 2.3 min on 4 vCPUs (AMD EPYC)."]}}